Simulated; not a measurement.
{"formula": "Ca2ThSi8O20", "space_group": "I422", "property": "infrared spectrum", "method": {"name": "r²SCAN, from the harmonic vibrations at Γ and the Born charges", "program": "dft", "known_error": "In our tests of r²SCAN on 200 measured infrared and Raman lines of 41 crystals, half of the frequencies were within 1.6% and nine in ten within 7%, soft ones worst, but no intensity was compared with a measurement."}, "notes": ["By symmetry, the optical modes are 10A1 + 11B1 + 11B2, seen in Raman spectra alone; 12A2, seen in infrared spectra alone; and 23E, seen in both Raman and infrared spectra.", "Only a few kinds of bond are examined in naming a mode's motion, so it may also stretch others.", "The lines are at their harmonic, transverse frequencies. Stability away from Γ wasn't calculated. Intensities are areas, averaged over directions and for a mole of the formula as it's written. A relative one has the largest as 100, and is null where symmetry forbids the line. Brackets give the direction of the field that is absorbed. Only the main shares of the kinetic energy are given.", "The values leave out spin–orbit coupling.", "The remaining notes are on the crystal's structure and ground state.", "The gap in r²SCAN is typically 20 to 30% too narrow, by our tests."], "values": {"infrared_active_lines": 35, "strongest_line_cm-1": 1048, "its_intensity_km_per_mol": 4667, "total_intensity_km_per_mol": 26570, "highest_polar_longitudinal_frequency_cm-1": 1297, "lines": [{"frequency_cm-1": 57, "symmetry": "A2 (∥ c)", "relative_intensity": 0, "raman_active": false, "kinetic_energy": "O 80%"}, {"frequency_cm-1": 71, "symmetry": "E (⊥ c)", "relative_intensity": 0, "raman_active": true, "kinetic_energy": "O 87%"}, {"frequency_cm-1": 75, "symmetry": "B2", "relative_intensity": null, "raman_active": true, "kinetic_energy": "O 98%"}, {"frequency_cm-1": 90, "symmetry": "B1", "relative_intensity": null, "raman_active": true, "kinetic_energy": "O 94%"}, {"frequency_cm-1": 105, "symmetry": "B2", "relative_intensity": null, "raman_active": true, "kinetic_energy": "O 82%"}, {"frequency_cm-1": 115, "symmetry": "E (⊥ c)", "relative_intensity": 0, "raman_active": true, "kinetic_energy": "Ca 42%, O 27%, Th 20%"}, {"frequency_cm-1": 117, "symmetry": "A2 (∥ c)", "relative_intensity": 0, "raman_active": false, "kinetic_energy": "Th 38%, Ca 36%, O 22%"}, {"frequency_cm-1": 136, "symmetry": "B1", "relative_intensity": null, "raman_active": true, "kinetic_energy": "O 88%"}, {"frequency_cm-1": 153, "symmetry": "E (⊥ c)", "relative_intensity": 4, "raman_active": true, "kinetic_energy": "O 51%, Th 25%, Si 23%"}, {"frequency_cm-1": 157, "symmetry": "E (⊥ c)", "relative_intensity": 8, "raman_active": true, "kinetic_energy": "O 54%, Si 24%, Th 17%"}, {"frequency_cm-1": 165, "symmetry": "A1", "relative_intensity": null, "raman_active": true, "kinetic_energy": "O 67%, Si 33%"}, {"frequency_cm-1": 181, "symmetry": "B2", "relative_intensity": null, "raman_active": true, "kinetic_energy": "Ca 74%, O 19%"}, {"frequency_cm-1": 182, "symmetry": "B1", "relative_intensity": null, "raman_active": true, "kinetic_energy": "O 62%, Si 38%"}, {"frequency_cm-1": 187, "symmetry": "E (⊥ c)", "relative_intensity": 6, "raman_active": true, "kinetic_energy": "Ca 48%, O 40%"}, {"frequency_cm-1": 193, "symmetry": "A2 (∥ c)", "relative_intensity": 9, "raman_active": false, "kinetic_energy": "O 51%, Si 23%, Th 20%"}, {"frequency_cm-1": 238, "symmetry": "E (⊥ c)", "relative_intensity": 2, "raman_active": true, "kinetic_energy": "O 59%, Ca 38%"}, {"frequency_cm-1": 266, "symmetry": "A1", "relative_intensity": null, "raman_active": true, "kinetic_energy": "O 92%"}, {"frequency_cm-1": 274, "symmetry": "B2", "relative_intensity": null, "raman_active": true, "kinetic_energy": "O 76%, Si 23%"}, {"frequency_cm-1": 279, "symmetry": "A2 (∥ c)", "relative_intensity": 5, "raman_active": false, "kinetic_energy": "O 51%, Ca 39%"}, {"frequency_cm-1": 280, "symmetry": "E (⊥ c)", "relative_intensity": 1, "raman_active": true, "kinetic_energy": "O 65%, Ca 27%"}, {"frequency_cm-1": 303, "symmetry": "E (⊥ c)", "relative_intensity": 0, "raman_active": true, "kinetic_energy": "O 87%"}, {"frequency_cm-1": 310, "symmetry": "B1", "relative_intensity": null, "raman_active": true, "kinetic_energy": "O 99%"}, {"frequency_cm-1": 312, "symmetry": "A2 (∥ c)", "relative_intensity": 6, "raman_active": false, "kinetic_energy": "O 63%, Si 30%"}, {"frequency_cm-1": 319, "symmetry": "E (⊥ c)", "relative_intensity": 0, "raman_active": true, "kinetic_energy": "O 90%"}, {"frequency_cm-1": 346, "symmetry": "E (⊥ c)", "relative_intensity": 3, "raman_active": true, "kinetic_energy": "O 90%"}, {"frequency_cm-1": 348, "symmetry": "A1", "relative_intensity": null, "raman_active": true, "kinetic_energy": "O 83%, Si 17%"}, {"frequency_cm-1": 362, "symmetry": "B2", "relative_intensity": null, "raman_active": true, "kinetic_energy": "O 60%, Si 32%"}, {"frequency_cm-1": 366, "symmetry": "A1", "relative_intensity": null, "raman_active": true, "kinetic_energy": "O 84%, Si 16%"}, {"frequency_cm-1": 367, "symmetry": "B1", "relative_intensity": null, "raman_active": true, "kinetic_energy": "O 53%, Si 47%"}, {"frequency_cm-1": 371, "symmetry": "E (⊥ c)", "relative_intensity": 0, "raman_active": true, "kinetic_energy": "O 89%"}, {"frequency_cm-1": 382, "symmetry": "E (⊥ c)", "relative_intensity": 0, "raman_active": true, "kinetic_energy": "O 84%"}, {"frequency_cm-1": 392, "symmetry": "B2", "relative_intensity": null, "raman_active": true, "kinetic_energy": "O 88%"}, {"frequency_cm-1": 401, "symmetry": "B1", "relative_intensity": null, "raman_active": true, "kinetic_energy": "O 64%, Si 36%"}, {"frequency_cm-1": 411, "symmetry": "B2", "relative_intensity": null, "raman_active": true, "kinetic_energy": "O 92%"}, {"frequency_cm-1": 418, "symmetry": "A2 (∥ c)", "relative_intensity": 0, "raman_active": false, "kinetic_energy": "O 89%"}, {"frequency_cm-1": 426, "symmetry": "B1", "relative_intensity": null, "raman_active": true, "kinetic_energy": "O 79%, Si 21%"}, {"frequency_cm-1": 428, "symmetry": "E (⊥ c)", "relative_intensity": 28, "raman_active": true, "kinetic_energy": "O 63%, Si 35%"}, {"frequency_cm-1": 430, "symmetry": "A1", "relative_intensity": null, "raman_active": true, "kinetic_energy": "O 81%, Si 19%"}, {"frequency_cm-1": 445, "symmetry": "A2 (∥ c)", "relative_intensity": 0, "raman_active": false, "kinetic_energy": "O 71%, Si 28%"}, {"frequency_cm-1": 452, "symmetry": "E (⊥ c)", "relative_intensity": 56, "raman_active": true, "kinetic_energy": "O 66%, Si 32%"}, {"frequency_cm-1": 461, "symmetry": "A1", "relative_intensity": null, "raman_active": true, "kinetic_energy": "O 77%, Si 23%"}, {"frequency_cm-1": 488, "symmetry": "E (⊥ c)", "relative_intensity": 0, "raman_active": true, "kinetic_energy": "O 67%, Si 28%"}, {"frequency_cm-1": 526, "symmetry": "A2 (∥ c)", "relative_intensity": 21, "raman_active": false, "kinetic_energy": "O 71%, Si 27%"}, {"frequency_cm-1": 554, "symmetry": "A1", "relative_intensity": null, "raman_active": true, "kinetic_energy": "O 59%, Si 41%"}, {"frequency_cm-1": 572, "symmetry": "E (⊥ c)", "relative_intensity": 3, "raman_active": true, "kinetic_energy": "Si 65%, O 35%"}, {"frequency_cm-1": 577, "symmetry": "A2 (∥ c)", "relative_intensity": 13, "raman_active": false, "kinetic_energy": "Si 54%, O 46%"}, {"frequency_cm-1": 655, "symmetry": "E (⊥ c)", "relative_intensity": 20, "raman_active": true, "kinetic_energy": "Si 69%, O 30%"}, {"frequency_cm-1": 657, "symmetry": "B2", "relative_intensity": null, "raman_active": true, "kinetic_energy": "Si 77%, O 23%"}, {"frequency_cm-1": 748, "symmetry": "E (⊥ c)", "relative_intensity": 2, "raman_active": true, "kinetic_energy": "Si 89%", "motion": "stretches Si–O"}, {"frequency_cm-1": 758, "symmetry": "B1", "relative_intensity": null, "raman_active": true, "kinetic_energy": "Si 79%, O 21%", "motion": "stretches Si–O"}, {"frequency_cm-1": 759, "symmetry": "B2", "relative_intensity": null, "raman_active": true, "kinetic_energy": "Si 80%, O 19%", "motion": "stretches Si–O"}, {"frequency_cm-1": 792, "symmetry": "A1", "relative_intensity": null, "raman_active": true, "kinetic_energy": "Si 85%"}, {"frequency_cm-1": 988, "symmetry": "B1", "relative_intensity": null, "raman_active": true, "kinetic_energy": "O 72%, Si 28%", "motion": "stretches Si–O"}, {"frequency_cm-1": 991, "symmetry": "A2 (∥ c)", "relative_intensity": 36, "raman_active": false, "kinetic_energy": "O 70%, Si 30%", "motion": "stretches Si–O"}, {"frequency_cm-1": 994, "symmetry": "E (⊥ c)", "relative_intensity": 58, "raman_active": true, "kinetic_energy": "O 63%, Si 37%", "motion": "stretches Si–O"}, {"frequency_cm-1": 995, "symmetry": "B2", "relative_intensity": null, "raman_active": true, "kinetic_energy": "O 59%, Si 41%", "motion": "stretches Si–O"}, {"frequency_cm-1": 1010, "symmetry": "A1", "relative_intensity": null, "raman_active": true, "kinetic_energy": "O 79%, Si 21%", "motion": "stretches Si–O"}, {"frequency_cm-1": 1013, "symmetry": "E (⊥ c)", "relative_intensity": 73, "raman_active": true, "kinetic_energy": "O 63%, Si 37%", "motion": "stretches Si–O"}, {"frequency_cm-1": 1031, "symmetry": "A2 (∥ c)", "relative_intensity": 30, "raman_active": false, "kinetic_energy": "O 69%, Si 31%", "motion": "stretches Si–O"}, {"frequency_cm-1": 1048, "symmetry": "E (⊥ c)", "relative_intensity": 100, "raman_active": true, "kinetic_energy": "O 79%, Si 21%", "motion": "stretches Si–O"}, {"frequency_cm-1": 1052, "symmetry": "B1", "relative_intensity": null, "raman_active": true, "kinetic_energy": "O 82%, Si 18%", "motion": "stretches Si–O"}, {"frequency_cm-1": 1097, "symmetry": "E (⊥ c)", "relative_intensity": 0, "raman_active": true, "kinetic_energy": "O 80%, Si 20%", "motion": "stretches Si–O"}, {"frequency_cm-1": 1103, "symmetry": "B2", "relative_intensity": null, "raman_active": true, "kinetic_energy": "O 85%, Si 15%", "motion": "stretches Si–O"}, {"frequency_cm-1": 1117, "symmetry": "A1", "relative_intensity": null, "raman_active": true, "kinetic_energy": "O 63%, Si 37%", "motion": "stretches Si–O"}, {"frequency_cm-1": 1156, "symmetry": "B1", "relative_intensity": null, "raman_active": true, "kinetic_energy": "O 85%", "motion": "stretches Si–O"}, {"frequency_cm-1": 1181, "symmetry": "E (⊥ c)", "relative_intensity": 3, "raman_active": true, "kinetic_energy": "O 83%, Si 17%", "motion": "stretches Si–O"}, {"frequency_cm-1": 1204, "symmetry": "A2 (∥ c)", "relative_intensity": 76, "raman_active": false, "kinetic_energy": "O 81%, Si 19%", "motion": "stretches Si–O"}]}, "structure": {"cell": {"a": 7.478, "c": 15.041}, "sites": [["Ca", "4c", 0, 0.5, 0], ["Th", "2a", 0, 0, 0], ["Si", "16k", 0.1674, 0.2479, 0.6474], ["O", "8j", 0.2037, 0.7037, 0.25], ["O", "16k", 0.0485, 0.2463, 0.3733], ["O", "16k", 0.106, 0.2569, 0.9193]], "relaxed_in": "r²SCAN", "starting_structure": "a measured one from the Crystallography Open Database"}, "ground_state": {"method": "r²SCAN", "program": "dft", "energy_above_hull_meV_per_atom": 0, "magnetic_order": "none"}, "notes_on_the_results": {"notes": ["The Born charges, as means over directions and each element's atoms, are 2.33 for Ca, 5.50 for Th, 3.42 for Si and −1.88 for O. A line's dipole needn't follow from the mean Born charges, since their principal values run from −3.37 to −1.06 for O."]}, "run_times": {"this_property": ["r²SCAN DFPT Γ-point phonons, permittivity and Born charges with their ground state (31 atoms, 3×3×3 k-mesh, further k-points of its own for the field's response): 73 s on 16 vCPUs (AMD EPYC)."]}}